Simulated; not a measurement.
{"formula": "In2SnSe", "space_group": "I-42d", "property": "band gap", "method": {"name": "HSE06, without phonons or spin–orbit coupling, but for the values that name the coupling", "program": "dft"}, "notes": ["The change that spin–orbit coupling makes to the gap is from HSE06 made self-consistent with it.", "In our tests on 16 gaps under 4 eV, HSE06 with the coupling was 0.2 eV narrower than measured on average, and it can be 1 eV narrower in an ionic crystal."], "caution": "Some of these results are doubtful; see the notes after them.", "values": {"band_gap_eV": 0.13, "gap_type": "direct", "valence_top_at": "Γ", "conduction_bottom_at": "Γ", "least_direct_gap_eV": 0.13, "band_gap_with_spin_orbit_eV": 0.0}, "structure": {"cell": {"a": 6.34, "c": 12.959}, "sites": [["In", "8d", 0.2526, 0.25, 0.125], ["Sn", "4a", 0, 0, 0], ["Se", "4b", 0, 0, 0.5]], "relaxed_in": "r²SCAN+rVV10", "starting_structure": "a calculated one from the Alexandria database"}, "ground_state": {"method": "r²SCAN+rVV10", "program": "dft", "energy_above_hull_meV_per_atom": 54, "band_gap_eV": 0.0, "band_gap_with_spin_orbit_eV": 0.0, "magnetic_order": "none"}, "notes_on_the_results": {"notes": ["With the coupling, any gap is under 0.05 eV.", "The remaining notes are on the crystal's structure and ground state.", "The ground state's bands, in r²SCAN+rVV10, touch or overlap only slightly, and that functional can close a real gap."], "on_the_method": {"known_error": "In our tests on 27 semiconductors to which it gave under 1 eV, HSE06 missed the measured gap by 0.2 eV on average."}}, "run_times": {"this_property": ["HSE06 single point with band energies, 8 runs (8 atoms, bands at 3 k-points): from 24 s (32 k-points) to 51 s (75 k-points) on 16 vCPUs, summing to 4.8 min.", "HSE06+SOC single point with band energies (8 atoms, 75 k-points, bands at 1 k-point): 2.9 min on 32 vCPUs (AMD EPYC).", "Together these used 2.8 vCPU-hours."]}}